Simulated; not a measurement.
{"formula": "NbV3Cr4", "space_group": "P4/mmm", "property": "orbital make-up of the electronic states", "method": {"name": "r²SCAN, with Löwdin's projections of the states", "program": "our DFT code", "known_error": "In our tests on 61 crystals, our DFT code and VASP agreed within 0.05 eV on a centre and 1 point on a share nine times in ten, but another choice of orbitals often changes a share by 10 to 60% of itself, and typically moves a centre by 0.1 eV, or by 0.3 for an early metal's d and 0.7 for a metal's p."}, "notes": ["Our DFT code projects the states on free atoms' orbitals, made orthogonal by Löwdin's method, and our own script averages over energy, so counts and shares are approximate.", "A shell's centre is the mean energy of the middle 80% of its filled states, over all its element's atoms, and its marks are the means around their 10% and 90% points. Its count includes its share of the bonds, so a formally empty shell has one too.", "Energies are from the Fermi level, and states are counted down to −17 eV. A shell may have gaps between its marks, so its centre is a mean and needn't be a level. Weight in a distant band can pull a mark far out, and the centre too.", "Densities of states are of both spins, and are converged to about 5%, except beside narrow peaks and in dips. Those at the Fermi level are averaged over about 0.1 eV, so beside a steep edge they take in its tail.", "The rest of the states lies in shells that aren't named, such as most elements' outer s, or in no orbital, as between the atoms. Most metals' empty p shells aren't projected on, so their neighbours' counts and shares take in part of that weight.", "The remaining notes are on the crystal's structure and ground state.", "r²SCAN puts the magnetic metals Cr, Fe and Co too low in energy beside many of their compounds, so one that has been made can seem unstable, most of all where that element is among its competing phases.", "r²SCAN can give a metal moments that are too large, or that the real one lacks, and can choose the wrong order."], "values": {"filled_shells": {"Nb 4d": {"electrons_per_atom": 4.4, "centre_eV": -2.27, "lower_mark_eV": -3.7, "upper_mark_eV": -0.6}, "V 3d": {"electrons_per_atom": 3.9, "centre_eV": -1.54, "lower_mark_eV": -3.1, "upper_mark_eV": -0.3}, "Cr 3d": {"electrons_per_atom": 5.2, "centre_eV": -1.65, "lower_mark_eV": -3.2, "upper_mark_eV": -0.5}}, "states_at_the_fermi_level_per_eV_per_atom": 0.93, "mean_states_per_eV_per_atom_in_ranges_from_the_fermi_level": {"−1.5 to 0 eV": 1.59, "−0.3 to 0 eV": 1.09, "0 to 0.3 eV": 0.81, "0 to 1.5 eV": 0.5}, "shares_at_the_fermi_level_percent": {"V 3d": 38, "Cr 3d": 37, "Nb 4d": 10, "the rest": 16}, "states_at_the_fermi_level_per_eV_per_atom_of_its_element": {"Nb 4d": 0.76, "V 3d": 0.93, "Cr 3d": 0.68}}, "structure": {"cell": {"a": 4.232, "c": 6.023}, "sites": [["Nb", "1a", 0, 0, 0], ["V", "1b", 0, 0, 0.5], ["V", "1c", 0.5, 0.5, 0], ["V", "1d", 0.5, 0.5, 0.5], ["Cr", "4i", 0, 0.5, 0.2585]], "relaxed_in": "r²SCAN", "starting_structure": "a calculated one from the Alexandria database"}, "ground_state": {"method": "r²SCAN", "program": "our DFT code", "energy_above_hull_meV_per_atom": 101, "magnetic_order": "ferrimagnetic"}, "notes_on_the_results": {"notes": ["Within 1.5 eV of the Fermi level the density of states, per eV and atom and averaged over about 0.1 eV, is highest (2.05) at −1.00 eV. It stays above half of that from −2.23 to −0.12 eV, which reaches beyond those 1.5 eV. Within 1.5 eV of the Fermi level it is lowest (0.32) at +0.60 eV."]}, "run_times": {"this_property": ["Our DFT code, r²SCAN single point with density of states (8 atoms, 486 k-points, 2,816-point k-mesh for the density of states, spin-polarised): 20 s on 16 vCPUs (AMD EPYC)."]}}